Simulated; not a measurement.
{"formula": "VCrRh6", "space_group": "P-6m2", "property": "electric field gradients and quadrupole couplings", "method": {"name": "r²SCAN", "program": "dft", "known_error": "In our tests on 74 crystals, none a known magnet or with a U, 83 quadrupole couplings lay typically 10% from the measured ones, but small ones can be far off, and in four salts with nearly degenerate d orbitals Fe's Mössbauer splittings were mostly 1.6 to 3 times too large."}, "notes": ["The gradients are for atoms at rest. Vzz is the tensor's principal value of largest size. A coupling is the size of eQVzz/h, for the isotope's tabulated quadrupole moment Q (Stone, IAEA, INDC(NDS)-0833, 2021). A site's number counts its element's sites in the structure's order.", "The gradients are those of the magnetic state, whose order, uneven filling of the orbitals or slight distortion can give a site a gradient or an asymmetry that the structure's symmetry forbids. Where it makes a site's atoms differ, the largest is given. An NQR line leaves out the hyperfine field of that order, which would split it.", "The remaining notes are on the crystal's structure and ground state.", "r²SCAN puts the magnetic metals Cr, Fe and Co too low in energy beside many of their compounds, so one that has been made can seem unstable, most of all where that element is among its competing phases.", "r²SCAN can give a metal moments that are too large, or that the real one lacks, and can choose the wrong order."], "caution": "Some of these results are doubtful; see the notes after them.", "structure": {"cell": {"a": 5.387, "c": 4.28}, "sites": [["V", "1a", 0, 0, 0], ["Cr", "1d", "1/3", "2/3", 0.5], ["Rh", "3j", 0.4981, 0.5019, 0], ["Rh", "3k", 0.8338, 0.1662, 0.5]], "relaxed_in": "r²SCAN", "starting_structure": "a calculated one from the Open Quantum Materials Database"}, "values": {"sites": {"V": {"Vzz_1e21_V_per_m2": -0.96, "asymmetry": 0.0, "Vzz_axis": "along c", "isotope": "51V", "quadrupole_coupling_size_MHz": 1.2, "highest_NQR_line_MHz": 0.258}, "Cr": {"Vzz_1e21_V_per_m2": -0.2, "asymmetry": 0.0, "isotope": "53Cr", "quadrupole_coupling_size_MHz": 0.733, "highest_NQR_line_MHz": 0.366}, "Rh1": {"Vzz_1e21_V_per_m2": 1.62, "asymmetry": 0.14}, "Rh2": {"Vzz_1e21_V_per_m2": 1.41, "asymmetry": 0.61}}}, "ground_state": {"method": "r²SCAN", "program": "dft", "energy_above_hull_meV_per_atom": 12, "magnetic_order": "antiferromagnetic"}, "notes_on_the_results": {"notes": ["By Löwdin's projections, V's d orbitals hold 3.78 electrons, and dxy + dx²−y² − (dxz + dyz)/2 − dz² is −0.02, with z along the axis of Vzz. These counts move charge from anions to cations, so they compare only between sites with like neighbours, and to about 0.03 electron. A positive imbalance makes Vzz more positive, but uneven p orbitals, which aren't counted, often outweigh it.", "At Cr, Rh1 and Rh2, a coarser mesh of k-points may change the gradient by up to a quarter, or by 0.04 × 10²¹ V/m² where it is small."]}, "run_times": {"this_property": ["r²SCAN single point with electric field gradients, 2 runs (16 atoms, spin-polarised): 37 s (486 k-points) and 51 s (1,152 k-points) on 16 vCPUs (AMD EPYC).", "r²SCAN single point (16 atoms, 486 k-points, spin-polarised): 54 s on 16 vCPUs (AMD EPYC).", "Together these used 38 vCPU-minutes."]}}